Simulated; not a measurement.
{"formula": "Ba6Nb2O11", "space_group": "P1", "property": "Seebeck coefficient against doping and temperature", "of": {"carriers": "electrons"}, "method": {"name": "Boltzmann equation at a constant relaxation time, on HSE06's bands with spin–orbit coupling, as our own script fitted them to its levels and r²SCAN's", "program": "The DFT code and BoltzTraP2 26.3.1", "known_error": "In our only tests with gaps over 1 eV in r²SCAN, on three oxides and TiCoSb, whose gaps reach 2.2 eV, it fell short of all 14 measured coefficients, typically by a third. Our checks add no k-points between the lines that a note describes, so a value can occasionally be off by several times what they show, above all where many bands cross near an edge, as in a supercell."}, "notes": ["Each mass is that of one parabolic band with as many electrons and the same conductivity or Seebeck coefficient.", "The values without an axis are for grains of all orientations side by side. In so low a symmetry the axes are the conductivity's principal ones, which are found anew at each doping and temperature.", "While one sign of carrier conducts, the coefficient depends on how the relaxation time changes with energy, and not on its length. The second set of values has scattering in proportion to the density of states, which in doped crystals missed measurements by more, nearly always falling short, and sometimes had the wrong sign.", "The highest power factor is sought among the dopings of 10¹⁷ to 10²¹ per cm³ that give the coefficient the carriers' own sign, and leave the Fermi level within 0.5 eV of the gap.", "Doping only moves the Fermi level in the static crystal's bands, which is crude at 10²¹ per cm³. Phonon drag and polarons are left out, and whether the crystal can be so doped or so heated isn't calculated.", "The remaining notes are on the crystal's structure and ground state.", "In a wide-gap oxide of Ti, V, Nb, Ta, Mo or W, the gap in r²SCAN is typically 0 to 15% below the measured edge of absorption, by our tests."], "values": {"net_doping_per_cm3": [1e+18, 1e+19, 1e+20, 1e+21], "seebeck_coefficient_microvolt_per_K": {"300 K": [-624, -426, -234, -83], "600 K": [-708, -510, -312, -122], "900 K": [-743, -545, -347, -149]}, "seebeck_coefficient_with_scattering_by_density_of_states_microvolt_per_K": {"300 K": [-562, -364, -171, -12], "600 K": [-650, -451, -255, -73], "900 K": [-700, -501, -304, -113]}, "seebeck_coefficient_by_axis_microvolt_per_K": {"best conducting": {"300 K": [-622, -425, -232, -72], "600 K": [-699, -501, -304, -111], "900 K": [-734, -536, -337, -138]}, "second": {"300 K": [-620, -423, -234, -108], "600 K": [-723, -524, -328, -142], "900 K": [-759, -560, -362, -165]}, "third": {"300 K": [-671, -474, -286, null], "600 K": [null, null, null, null], "900 K": [null, null, null, null]}}, "conductivity_over_relaxation_time_1e18_per_ohm_m_s": {"300 K": [0.012, 0.12, 1.2, 8.3], "600 K": [0.0079, 0.079, 0.77, 6.0], "900 K": [0.0055, 0.054, 0.53, 4.4]}, "conductivity_over_relaxation_time_by_axis_1e18_per_ohm_m_s": {"best conducting": {"300 K": [0.026, 0.26, 2.5, 17], "600 K": [0.016, 0.16, 1.6, 12], "900 K": [0.011, 0.11, 1.0, 8.3]}, "second": {"300 K": [0.0094, 0.094, 0.89, 6.5], "600 K": [0.0064, 0.064, 0.62, 5.2], "900 K": [0.0047, 0.047, 0.47, 4.0]}, "third": {"300 K": [0.0014, 0.014, 0.14, null], "600 K": [null, null, null, null], "900 K": [null, null, null, null]}}, "fermi_level_above_the_conduction_band_bottom_eV": {"300 K": [-0.12, -0.07, 0.0, 0.09], "600 K": [-0.32, -0.2, -0.08, 0.06], "900 K": [-0.54, -0.36, -0.17, 0.02]}, "conductivity_mass_in_electron_masses": {"300 K": [2.3, 2.3, 2.4, 3.4], "600 K": [3.6, 3.6, 3.7, 4.7], "900 K": [5.2, 5.2, 5.3, 6.4]}, "seebeck_mass_in_electron_masses": {"300 K": [2.7, 2.7, 2.8, 2.9], "600 K": [2.6, 2.6, 2.6, 2.3], "900 K": [2.3, 2.3, 2.3, 2.0]}, "highest_power_factor_over_relaxation_time_1e10_W_per_m_K2_s": {"300 K": 7.7, "600 K": 11, "900 K": 11}, "doping_at_that_power_factor_per_cm3": {"300 K": 3e+20, "600 K": 4e+20, "900 K": 6e+20}, "seebeck_coefficient_at_that_power_factor_microvolt_per_K": {"300 K": -153, "600 K": -188, "900 K": -195}, "gap_of_these_bands_eV": 4.9}, "structure": {"cell": {"a": 6.188, "b": 6.196, "c": 20.402, "alpha": 91.09, "beta": 97.44, "gamma": 119.54}, "sites": [["Ba", "1a", 0, 0, 0], ["Ba", "1a", 0.0391, 0.4949, 0.6838], ["Ba", "1a", 0.1097, 0.0774, 0.1837], ["Ba", "1a", 0.1797, 0.0384, 0.3732], ["Ba", "1a", 0.2681, 0.6294, 0.8735], ["Ba", "1a", 0.3885, 0.1807, 0.7159], ["Ba", "1a", 0.4752, 0.7615, 0.2161], ["Ba", "1a", 0.5282, 0.7223, 0.4058], ["Ba", "1a", 0.6174, 0.2939, 0.9053], ["Ba", "1a", 0.659, 0.8078, 0.5894], ["Ba", "1a", 0.7249, 0.3666, 0.0888], ["Ba", "1a", 0.9385, 0.4379, 0.5006], ["Nb", "1a", 0.2952, 0.1173, 0.5447], ["Nb", "1a", 0.3641, 0.6821, 0.0447], ["Nb", "1a", 0.7561, 0.3992, 0.2947], ["Nb", "1a", 0.8281, 0.8347, 0.7946], ["O", "1a", 0.0058, 0.5313, 0.3712], ["O", "1a", 0.0275, 0.4567, 0.9885], ["O", "1a", 0.1259, 0.8378, 0.6024], ["O", "1a", 0.1973, 0.9927, 0.8256], ["O", "1a", 0.1991, 0.7991, 0.1048], ["O", "1a", 0.2346, 0.3456, 0.6014], ["O", "1a", 0.3136, 0.4092, 0.1038], ["O", "1a", 0.3648, 0.8955, 0.4895], ["O", "1a", 0.4165, 0.9578, 0.9868], ["O", "1a", 0.4411, 0.4004, 0.2946], ["O", "1a", 0.4591, 0.6219, 0.7634], ["O", "1a", 0.4641, 0.387, 0.4854], ["O", "1a", 0.5226, 0.5571, 0.985], ["O", "1a", 0.5734, 0.0609, 0.3259], ["O", "1a", 0.6245, 0.2343, 0.6042], ["O", "1a", 0.7032, 0.9018, 0.0988], ["O", "1a", 0.7678, 0.9583, 0.8715], ["O", "1a", 0.8066, 0.2653, 0.2181], ["O", "1a", 0.8288, 0.5202, 0.7948], ["O", "1a", 0.8851, 0.738, 0.2636], ["O", "1a", 0.8872, 0.01, 0.7181], ["O", "1a", 0.9589, -0.0014, 0.4858]], "relaxed_in": "r²SCAN", "starting_structure": "a guess, made by putting other elements into another crystal's structure, and relaxing or resizing it with learned potentials"}, "ground_state": {"method": "r²SCAN", "program": "dft", "energy_above_hull_meV_per_atom": 0, "magnetic_order": "none"}, "notes_on_the_results": {"notes": ["The bands are r²SCAN's, corrected by a fit to HSE06's own levels at 35 k-points. Near the edges the fit misses a point that is left out of it by about 2 meV, on average.", "The bands have a gap of 4.90 eV, against a gap of 3.91 eV in r²SCAN with spin–orbit coupling.", "The sums count the calculated bands' states within 1.2 eV of the band edges, with BoltzTraP2's limit on the Fermi function's argument (fd._FD_XMAX) set to 60. For the second set, our script finds the mean squared velocity at each energy in bins of 0.005 meV, on up to eight randomly shifted k-meshes.", "BoltzTraP2 interpolated the bands from 1,060 k-points that symmetry leaves distinct, and misses further points near the edges by about 1 meV. The crystal's lattice planes lie up to 20.1 Å apart, so each k-point near a band edge was put on a line of 16 across the zone, at right angles to those planes. As a check, the sums were repeated with lines of half as many, and with a Fourier series that is smoother from one line to the next, each time with other random shifts. That changes the given tables of Seebeck coefficients and conductivities by 5% or less, with a coefficient's size taken as at least 86 μV/K and at most 500. Any that it changes by over 5%, or doesn't give, is null, as is an axis's coefficient wherever its conductivity is. So is any mass or power factor that rests on one, or itself changes by over 10%, or whose best doping isn't settled."]}, "run_times": {"this_property": ["r²SCAN+SOC single point with band energies, 5 runs (38 atoms, 16 k-points): from 77 s (bands at 20 k-points) to 3.7 min (bands at 44 k-points) on 16 vCPUs, summing to 13 min.", "Gaussian-process model of a hybrid's correction to the bands, 3 runs: 2 to 3 s each on 4 vCPUs (AMD EPYC), summing to 7 s.", "HSE06+SOC single point with band energies, 5 runs (38 atoms, 9 k-points, bands at 6 k-points, light settings): 6.2 to 24 min each on 32 vCPUs (Intel Xeon), summing to 57 min.", "r²SCAN+SOC single point with band energies, 20 runs (38 atoms, 16 k-points): from 3.3 min to 31 min (both of those: bands at 48 k-points) on 16 vCPUs (Intel Xeon), summing to 2.3 h.", "BoltzTraP2, band interpolation and Boltzmann transport, 3 runs (38 atoms, 84 bands): from 84 s (532 irreducible k-points) to 3.5 min (1,060 irreducible k-points) on 4 vCPUs, summing to 8.2 min.", "Together these used 72 vCPU-hours."]}}